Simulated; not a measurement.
{"material": "amorphous Ge₃₀Se₅₀Te₂₀", "nominal_atomic_percent": {"Ge": 30.0, "Se": 50.0, "Te": 20.0}, "how_its_cells_were_made": "A learned potential (a NEP) cooled 6 melts of about 100 atoms (starting temperature 1200 K) at 0.7 K/ps, under 0.3 GPa, and another, PET-MAD, annealed them. VASP, in r²SCAN+rVV10 without spin, then relaxed each glass's atoms and volume at 0 K. The melts were cooled under a load, which was chosen to bring six trial glasses near their measured densities. So fast a quench leaves more disorder than a real glass has, and the composition may really crystallise or unmix.", "cell": "Number 3 of 6. One cell's values scatter about the glass's.", "atoms_in_the_cell": {"Ge": 30, "Se": 50, "Te": 20}, "structure": {"method": "A learned potential's quench, last relaxed in r²SCAN+rVV10 by our DFT code.", "cubic_cell_side_angstrom": 14.626, "positions_angstrom": {"Ge": [[3.01, 12.02, 1.21], [2.81, 7.23, 8.47], [9.88, 13.01, 14.42], [5.5, 13.69, 2.88], [8.71, 10.95, 1.72], [2.72, 0.2, 4.87], [13.36, 1.27, 2.09], [9.07, 7.44, 1.63], [14.15, 7.52, 13.68], [0.84, 5.38, 6.11], [8.37, 2.73, 9.91], [12.58, 7.78, 0.92], [11.9, 6.25, 7.31], [6.29, 11.36, 2.22], [2.86, 11.74, 10.47], [9.84, 9.48, 7.27], [8.88, 4.08, 7.02], [9.69, 3.27, 13.28], [4.56, 0.22, 11.07], [6.55, 3.07, 11.55], [0.61, 10.14, 1.34], [11.33, 4.61, 1.93], [8.25, 10.11, 10.37], [0.83, 0.07, 10.72], [11.5, 8.4, 10.52], [7.35, 12.8, 11.66], [1.3, 3.42, 3.76], [5.89, 5.4, 8.69], [14.38, 14.02, 5.49], [11.85, 13.42, 7.16]], "Se": [[1.55, 14.59, 6.92], [8.09, 14.32, 13.52], [2.09, 10.82, 3.08], [4.99, 7.42, 9.54], [0.59, 12.4, 10.17], [10.14, 7.39, 6.21], [9.83, 13.01, 2.2], [6.47, 14.22, 9.81], [5.33, 1.58, 12.89], [4.89, 10.81, 0.37], [11.24, 4.04, 6.62], [9.79, 11.13, 5.53], [12.94, 9.94, 1.9], [9.63, 9.2, 3.1], [12.41, 0.68, 5.84], [10.49, 7.65, 14.4], [9.47, 12.09, 10.7], [1.08, 11.96, 14.48], [0.42, 3.02, 1.61], [4.49, 13.27, 5.01], [9.26, 8.14, 11.24], [8.21, 1.88, 7.7], [9.52, 12.93, 6.97], [0.86, 14.35, 3.41], [8.31, 5.23, 9.13], [12.9, 6.2, 2.65], [3.78, 12.99, 12.3], [12.13, 13.98, 9.49], [12.11, 13.24, 13.65], [6.88, 7.88, 0.8], [11.56, 2.64, 3.16], [14.41, 3.34, 5.63], [13.94, 7.18, 6.44], [11.7, 9.95, 8.7], [2.79, 1.12, 9.79], [7.73, 4.64, 12.97], [4.86, 3.73, 10.04], [3.4, 2.42, 4.37], [2.28, 4.92, 7.98], [9.14, 5.3, 2.58], [7.44, 5.08, 5.4], [13.71, 1.1, 9.4], [3.72, 14.28, 1.4], [4.12, 11.89, 8.44], [6.27, 10.6, 11.49], [5.4, 4.63, 6.48], [9.32, 10.73, 14.06], [1.96, 5.74, 4.05], [7.66, 9.65, 8.13], [11.62, 4.39, 14.15]], "Te": [[12.19, 5.98, 9.88], [2.43, 4.88, 11.92], [13.18, 9.54, 12.18], [13.38, 11.68, 5.95], [14.54, 5.04, 12.97], [0.72, 0.92, 13.19], [5.86, 9.89, 4.32], [12.55, 1.17, 13.9], [10.61, 2.3, 11.03], [5.47, 7.49, 2.89], [9.54, 1.54, 0.54], [2.8, 9.41, 11.6], [4.18, 4.36, 1.48], [4.27, 5.77, 13.76], [2.18, 10.93, 7.06], [1.68, 8.01, 0.37], [6.79, 1.26, 3.48], [6.62, 2.83, 1.29], [3.06, 8.49, 6.19], [0.95, 8.24, 10.01]]}}, "density": {"method": "The volume that VASP's r²SCAN+rVV10 gave after the learned potential's quench.", "known_error": "It was about 4% under the measured density in 32 chalcogenide glasses and films.", "g_per_cm3": 4.61}, "thermal_conductivity": {"method": "Calculated by the harmonic theory of Allen and Feldman, in r²SCAN+rVV10 without spin, by our plane-wave PAW DFT code. That relaxed the cell's atoms again at its volume, to 0.003 eV/Å, and found its force constants by perturbation theory, at 300 eV and Γ. They were interpolated to 4×4×4 wavevectors, with the long-ranged forces of the Born charges. A mode's diffusivity sums its couplings to the others by the heat flux, and we gave that sum's delta function a Gaussian's standard deviation of 0.37 meV, which is four spacings of the lower half of the modes. The modes have Bose–Einstein statistics, and the structure is frozen at every temperature. Anharmonicity, the long free paths of sound waves, any electrons' heat and a film's interfaces are left out.", "known_error": "It usually reads low, and it failed its check on changes. For about 35 chalcogenide glasses and films at room temperature, it gave a median of about 0.75 of the measured value, and 0.6 to 1.15 for eight in ten. Most bulk selenides read about 0.7, as did Ge₂Sb₂Te₅, the best-measured film, while one laboratory's films and two Te-rich glasses mostly read high. It followed the changes among bulk Ge–Ga–Se glasses, but among like tellurides it did worse than assuming none. Other temperatures are unchecked, and many such glasses soften or crystallise below 600 K.", "at_300_k_w_per_m_k": 0.139, "along_x_y_and_z_at_300_k_w_per_m_k": [0.162, 0.143, 0.113], "by_temperature_w_per_m_k": {"100 K": 0.126, "150 K": 0.133, "200 K": 0.137, "250 K": 0.138, "300 K": 0.139, "400 K": 0.14, "500 K": 0.141, "600 K": 0.141}}, "dielectric_response": {"method": "Perturbation theory in r²SCAN+rVV10 by our DFT code, on one shifted k-point, with the ions' part from the harmonic modes at Γ. One soft mode can dominate that part in a cell.", "known_error": "These weren't checked against measurements, and defect levels in a quenched cell's gap can inflate them. In 99 chalcogenide cells the electronic constant was a median 6% above that of a method in VASP, and the static one 9%.", "electronic_dielectric_constant": 8.35, "static_dielectric_constant": 13.8, "mean_born_charges_e": {"Ge": 2.26, "Se": -1.25, "Te": -0.26}}, "run_times": ["r²SCAN+rVV10 relaxation, perturbation theory with a field and Allen–Feldman sums in our DFT code (100 atoms): 1,181 s on 16 vCPUs (AMD EPYC)."]}